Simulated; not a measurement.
{"title": "Hf dissolved in WSi₂", "series": ["Guests in WSi₂, on the Si site", "Guests in WSi₂, on the W site", "Hf in silicides, on a metal's site", "Hf in silicides, on a non-metal's site"], "method": "Plane-wave PAW DFT in our DFT code, in a neutral periodic cell of the ideal crystal, of fixed size, at 0 K, with no zero-point energy or spin–orbit coupling. The learned potential PET-OMat-S 1.0 proposed starting structures, and gives none of the values. r²SCAN relaxed them with quicker settings: a 2×2×2 k-mesh, a smearing of 0.2 eV, coarser grids, larger cores for a host's late metals, and plane waves that fade out around 390 eV. r²SCAN's energies are single points at those structures, on a 5×5×5 mesh (interpolated from a coarser one) with that cutoff at 390 eV and a search for lower electronic and magnetic states, and are extrapolated from a smearing of 0.1 eV to none. PBEsol, RPBE and optB86b-vdW gave single points on the coarse mesh, with spin only where r²SCAN has moments and with those structures stretched to each one's own lattice, and take r²SCAN's correction for the mesh.", "definitions": "A solution energy is that of putting one guest atom in the crystal, and is positive where that costs energy. The guest comes from hexagonal close-packed Hf. A removed host atom goes to a reservoir at either of two limits. Each is where the host meets that pure element (body-centred cubic W; diamond-cubic Si) or, if that comes first, where the other element's vacancies cost nothing. Each method has its own limits, which are named as in r²SCAN. These are outer bounds, which ignore antisites, the host's other compounds and any that the guest would form. A relaxation volume is by how much the defect would swell the crystal at a fixed shape (which the bulk modulus also assumes), from the cell's pressure. The strain energy is roughly what that swelling would take off the solution energy, and hasn't been taken off. A route's highest saddle includes the making of any vacancy, and so is its activation energy in equilibrium, along its easiest direction. Routes and sites that aren't listed aren't compared, and may be lower.", "known_errors": "These solution energies haven't been checked against measurements. In compounds, activation energies were on average 51% off the measured ones, and 9 of 10 were too high. That misses our mark for the values. In tests, a final mesh 1.6 times as dense moved 9 solution energies by 0.03 eV on average (0.9% of their size, and 0.06 eV at most). Cells of twice the size moved 15 solution energies by 0.05 eV on average (1.4% of their size, and 0.19 eV at most). VASP in our DFT code's place moved 9 solution energies by 0.01 eV on average (0.3% of their size, and 0.03 eV at most).", "doubts": ["Some of these results are doubtful; see the notes after them."], "host": {"name": "WSi₂", "structure": "tetragonal MoSi₂ type", "space_group": "I4/mmm (139)", "r²SCAN lattice constants, Å": [3.212, 3.212, 7.804], "r²SCAN bulk modulus, GPa": 234, "supercell": "192 sites, at least 15.03 Å from their images", "formation energy, eV per atom": {"r²SCAN": -0.31, "PBEsol": -0.45, "RPBE": -0.3, "optB86b-vdW": -0.31}, "r²SCAN mean Bader charges, e": {"W": 0.09, "Si": -0.04}, "r²SCAN chemical potentials, in eV from the pure elements'": {"W-rich": {"W": 0.0, "Si": -0.47}, "Si-rich": {"W": -0.94, "Si": 0.0}}}, "sites": {"on the W site": {"solution energy, eV": {"against pure W": {"r²SCAN": 0.52, "PBEsol": 0.34, "RPBE": 0.39, "optB86b-vdW": 0.28}, "W-rich": {"r²SCAN": 0.52, "PBEsol": 0.34, "RPBE": 0.39, "optB86b-vdW": 0.28}, "Si-rich": {"r²SCAN": -0.42, "PBEsol": -1.0, "RPBE": -0.52, "optB86b-vdW": -0.64}}, "agreement": "r²SCAN, PBEsol, RPBE and optB86b-vdW put its value against pure W from 0.28 to 0.52 eV, a spread of 46% of r²SCAN's value.", "in r²SCAN": {"guest's nearest atoms' distances, Å": {"Si": [2.62, 2.62, 2.64, 2.64, 2.64, 2.64, 2.64, 2.64, 2.64, 2.64], "W": [3.23, 3.23, 3.23, 3.23]}, "guest's Bader charge, e": 1.19, "guest's Bader volume, Å³": 12.0, "guest's moment, μB": 0.0, "relaxation volume, Å³": 6.2, "those distances in the perfect crystal, Å": {"Si": [2.61, 2.61, 2.61, 2.61, 2.61, 2.61, 2.61, 2.61, 2.61, 2.61], "W": [3.21, 3.21, 3.21, 3.21]}, "guest's distance from the site, Å": 0.0, "largest move of a host atom, Å": 0.03, "strain energy of the fixed cell, eV": 0.01, "atoms around the guest (x y z from it, Å)": "Si 0.00 0.00 -2.62; Si 0.00 0.00 2.62; Si 1.62 -1.62 -1.30; Si 1.62 -1.62 1.30; Si 1.62 1.62 1.30; Si -1.62 1.62 -1.30; Si -1.62 -1.62 -1.30; Si 1.62 1.62 -1.30; Si -1.62 1.62 1.30; Si -1.62 -1.62 1.30; W -3.23 0.00 0.00; W 0.00 3.23 0.00; W 3.23 0.00 0.00; W 0.00 -3.23 0.00"}}, "on the Si site": {"solution energy, eV": {"against pure Si": {"r²SCAN": 1.98, "PBEsol": 2.17, "RPBE": 1.93, "optB86b-vdW": 1.82}, "W-rich": {"r²SCAN": 1.51, "PBEsol": 1.5, "RPBE": 1.48, "optB86b-vdW": 1.36}, "Si-rich": {"r²SCAN": 1.98, "PBEsol": 2.17, "RPBE": 1.93, "optB86b-vdW": 1.82}}, "agreement": "r²SCAN, PBEsol, RPBE and optB86b-vdW put its value against pure Si from 1.82 to 2.17 eV, a spread of 18% of r²SCAN's value.", "in r²SCAN": {"guest's nearest atoms' distances, Å": {"Si": [2.66, 2.69, 2.69, 2.69, 2.69, 3.18, 3.18, 3.18, 3.18], "W": [2.67, 2.72, 2.72, 2.72, 2.72]}, "guest's Bader charge, e": 1.43, "guest's Bader volume, Å³": 11.7, "guest's moment, μB": 0.0, "relaxation volume, Å³": 11.4, "those distances in the perfect crystal, Å": {"Si": [2.58, 2.63, 2.63, 2.63, 2.63, 3.21, 3.21, 3.21, 3.21], "W": [2.61, 2.61, 2.61, 2.61, 2.61]}, "guest's distance from the site, Å": 0.04, "largest move of a host atom, Å": 0.1, "strain energy of the fixed cell, eV": 0.04, "atoms around the guest (x y z from it, Å)": "Si 0.00 0.00 2.66; W 0.00 0.00 -2.67; Si 1.65 -1.65 -1.33; Si -1.65 -1.65 -1.33; Si 1.65 1.65 -1.33; Si -1.65 1.65 -1.33; W -1.65 -1.65 1.40; W 1.65 -1.65 1.40; W 1.65 1.66 1.40; W -1.65 1.66 1.40; Si 0.00 -3.18 0.05; Si 3.18 0.00 0.05; Si -3.18 0.00 0.05; Si 0.00 3.18 0.05"}}}, "compared": {"W-rich": {"lowest of these sites": {"r²SCAN": "W site", "PBEsol": "W site", "RPBE": "W site", "optB86b-vdW": "W site"}, "each route's highest saddle over the guest on its lowest site, eV": {"by W vacancies": {"r²SCAN": 10.15, "PBEsol": 9.86, "RPBE": 9.19, "optB86b-vdW": 9.34}}}, "Si-rich": {"lowest of these sites": {"r²SCAN": "W site", "PBEsol": "W site", "RPBE": "W site", "optB86b-vdW": "W site"}, "each route's highest saddle over the guest on its lowest site, eV": {"by W vacancies": {"r²SCAN": 9.21, "PBEsol": 8.52, "RPBE": 8.28, "optB86b-vdW": 8.42}}}}, "notes_on_the_results": {"doubts": ["The route by W vacancies has doubts, which its own record lists."]}, "run_times": ["r²SCAN relaxation of the perfect supercell, in our DFT code (192 atoms): 130 s on 16 vCPUs (AMD EPYC).", "r²SCAN single points at the full cutoff, on the fine mesh with a search for lower electronic states, and on the coarse mesh, in our DFT code, 3 runs (192 atoms): 560 to 1,026 s each on 32 vCPUs (AMD EPYC, AMD EPYC 9755).", "single points in PBEsol, RPBE, optB86b-vdW, in our DFT code, 3 runs (192 atoms): 189 to 311 s each on 8 vCPUs (AMD EPYC).", "relaxations of a reference crystal or molecule in each functional, in our DFT code, 8 runs (1 to 8 atoms): 4 to 53 s each on 8 vCPUs (AMD EPYC).", "a search for single sites' forms with the learned potential PET-OMat-S 1.0, which only proposes structures, 2 runs (192 atoms): 100 to 107 s each on 4 vCPUs (AMD EPYC).", "r²SCAN relaxations of one site, in our DFT code, 2 runs (192 atoms): 180 to 280 s each on 8 vCPUs (AMD EPYC, Intel Xeon)."]}